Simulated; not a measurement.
{"material": "amorphous Sc₀.₈Zr₀.₂O₀.₉₇N₀.₄₂ on 4H-SiC", "family": "amorphous insulators on GaN and silicon carbide", "design": {"channel": "4H-SiC", "host": "Sc", "guest": "Zr", "share": 0.2, "nitrogen": 0.3}, "what": "one periodic stack of amorphous Sc₀.₈Zr₀.₂O₀.₉₇N₀.₄₂ and 4H-SiC(0001), with two interfaces", "formula": "Sc36Zr9C120H24N22O51Si120", "method": "Quenched from the melt with the learned potential PET-MAD, and partly relaxed in r²SCAN with the channel's inner planes held. The barriers use this stack's line-up, HSE06 edges for the channel, and dielectric-dependent PBE0 edges for the vibrating glass. The channel is two mirrored halves, whose backs are capped with hydrogen and face each other across a gap.", "check_against_measurements": {"summary": "Barriers for holes were compared with 18 photoemission values from three groups, mostly of simple oxides on GaN. A change of insulator within one group's values was 0.63 eV off, against 1.03 eV for predicting no change, but among the metal oxides alone it was hardly better than predicting no change. Barriers for electrons failed the same check (1.6 eV off, no better than no change), and oxynitrides, the interface's own dipole and the other properties are unchecked.", "properties": {"barrier for holes": {"bar": "missed, with an error in a change of 0.63 eV, where 0.5 was allowed and predicting no change gives 1.03", "least_change_taken_as_resolved": "0.65 eV"}}, "failed": {"barrier for electrons": "an error in a change of 1.63 eV, against a bar of 0.50 and 1.60 for predicting no change"}}, "known_limit": "Against 12 measured cases on GaN and SiC, ten of this method's conduction edges were within about 0.8 eV, as often high as low. MgO's was about 3 eV too low, and that of an oxide of Al and Ti 1.5 eV too high. So a change in the barrier for electrons between insulators was no better than predicting none.", "caveats": ["By our own rule, a cell is partly crystallised if its cations' strongest Bragg peak is over half a perfect crystal's. Glassy ones have 0.15 to 0.4 of it, and some lie between.", "The hybrid's gaps of these glasses can miss those of real films by about 2 eV either way. Silica's is 9.9 eV against a measured 8.9 (Afanas'ev and Stesmans, 2000), and MgO's barriers on GaN are 2.3 eV for holes and 0.1 for electrons, against a measured 1.2 and 2.8 (Supardan and colleagues, 2019)."], "quench_ps": 13.8, "partly_crystallised": false, "strongest_bragg_peak_of_the_cations": 0.294, "barriers_ev": {"electrons": 0.113, "holes": 0.754}, "r2scan_gap_at_one_k_point_ev": 1.467, "largest_force_left_ev_angstrom": 0.096, "structure_from_learned_potential": {"lattice_angstrom": [[9.228, 5.328, 0.0], [-9.228, 5.328, 0.0], [0.0, 0.0, 46.654]], "sites_fractional": [["Si", 0.9993, 0.5014, 0.5878], ["Si", 0.17, 0.8358, 0.5894], ["Si", 0.0019, 0.0021, 0.5873], ["Si", 0.1675, 0.3334, 0.5864], ["Si", 0.3324, 0.6699, 0.5877], ["Si", 0.3358, 0.1717, 0.5876], ["Si", 0.5008, 0.502, 0.588], ["Si", 0.6717, 0.8361, 0.5871], ["Si", 0.5013, 0.0025, 0.5799], ["Si", 0.6648, 0.3351, 0.59], ["Si", 0.8342, 0.6681, 0.5869], ["Si", 0.8372, 0.1682, 0.589], ["C", 0.1666, 0.6687, 0.574], ["C", 0.3342, 0.0026, 0.5739], ["C", 0.1676, 0.1673, 0.5737], ["C", 0.3335, 0.5026, 0.5741], ["C", 0.5025, 0.8346, 0.574], ["C", 0.5017, 0.3358, 0.5741], ["C", 0.6683, 0.6691, 0.5736], ["C", 0.8353, 0.003, 0.5741], ["C", 0.6703, 0.1698, 0.575], ["C", 0.8319, 0.4999, 0.5744], ["C", 0.0026, 0.8355, 0.5745], ["C", 0.9997, 0.3339, 0.5741], ["Si", 0.1659, 0.6665, 0.5338], ["Si", 0.3326, 0.0002, 0.5328], ["Si", 0.1668, 0.167, 0.5334], ["Si", 0.3329, 0.5001, 0.5337], ["Si", 0.5002, 0.8327, 0.5327], ["Si", 0.5007, 0.3343, 0.5338], ["Si", 0.6672, 0.6668, 0.5334], ["Si", 0.8341, 0.0007, 0.5335], ["Si", 0.6683, 0.1683, 0.5332], ["Si", 0.8327, 0.5001, 0.5339], ["Si", 0.0003, 0.8333, 0.5338], ["Si", 1.0, 0.3334, 0.5336], ["C", 0.1667, 0.5, 0.52], ["C", 0.3333, 0.8333, 0.52], ["C", 0.1667, 1.0, 0.52], ["C", 0.3333, 0.3333, 0.52], ["C", 0.5, 0.6667, 0.52], ["C", 0.5, 0.1667, 0.52], ["C", 0.6667, 0.5, 0.52], ["C", 0.8333, 0.8333, 0.52], ["C", 0.6667, 1.0, 0.52], ["C", 0.8333, 0.3333, 0.52], ["C", 0.0, 0.6667, 0.52], ["C", 0.0, 0.1667, 0.52], ["Si", 0.1667, 0.5, 0.4795], ["Si", 0.3333, 0.8333, 0.4795], ["Si", 0.1667, 1.0, 0.4795], ["Si", 0.3333, 0.3333, 0.4795], ["Si", 0.5, 0.6667, 0.4795], ["Si", 0.5, 0.1667, 0.4795], ["Si", 0.6667, 0.5, 0.4795], ["Si", 0.8333, 0.8333, 0.4795], ["Si", 0.6667, 1.0, 0.4795], ["Si", 0.8333, 0.3333, 0.4795], ["Si", 0.0, 0.6667, 0.4795], ["Si", 0.0, 0.1667, 0.4795], ["C", 0.1667, 0.6667, 0.4659], ["C", 0.3333, 0.0, 0.4659], ["C", 0.1667, 0.1667, 0.4659], ["C", 0.3333, 0.5, 0.4659], ["C", 0.5, 0.8333, 0.4659], ["C", 0.5, 0.3333, 0.4659], ["C", 0.6667, 0.6667, 0.4659], ["C", 0.8333, 0.0, 0.4659], ["C", 0.6667, 0.1667, 0.4659], ["C", 0.8333, 0.5, 0.4659], ["C", 0.0, 0.8333, 0.4659], ["C", 0.0, 0.3333, 0.4659], ["Si", 0.1667, 0.6667, 0.4255], ["Si", 0.3333, 0.0, 0.4255], ["Si", 0.1667, 0.1667, 0.4255], ["Si", 0.3333, 0.5, 0.4255], ["Si", 0.5, 0.8333, 0.4255], ["Si", 0.5, 0.3333, 0.4255], ["Si", 0.6667, 0.6667, 0.4255], ["Si", 0.8333, 0.0, 0.4255], ["Si", 0.6667, 0.1667, 0.4255], ["Si", 0.8333, 0.5, 0.4255], ["Si", 0.0, 0.8333, 0.4255], ["Si", 0.0, 0.3333, 0.4255], ["C", 1.0, 0.5, 0.4121], ["C", 0.1667, 0.8333, 0.4121], ["C", 0.0, 0.0, 0.4121], ["C", 0.1667, 0.3333, 0.4121], ["C", 0.3333, 0.6667, 0.4121], ["C", 0.3333, 0.1667, 0.4121], ["C", 0.5, 0.5, 0.4121], ["C", 0.6667, 0.8333, 0.4121], ["C", 0.5, 1.0, 0.4121], ["C", 0.6667, 0.3333, 0.4121], ["C", 0.8333, 0.6667, 0.4121], ["C", 0.8333, 0.1667, 0.4121], ["Si", 1.0, 0.5, 0.3715], ["Si", 0.1667, 0.8333, 0.3715], ["Si", 0.0, 0.0, 0.3715], ["Si", 0.1667, 0.3333, 0.3715], ["Si", 0.3333, 0.6667, 0.3715], ["Si", 0.3333, 0.1667, 0.3715], ["Si", 0.5, 0.5, 0.3715], ["Si", 0.6667, 0.8333, 0.3715], ["Si", 0.5, 1.0, 0.3715], ["Si", 0.6667, 0.3333, 0.3715], ["Si", 0.8333, 0.6667, 0.3715], ["Si", 0.8333, 0.1667, 0.3715], ["C", 0.1667, 0.6667, 0.358], ["C", 0.3333, 0.0, 0.358], ["C", 0.1667, 0.1667, 0.358], ["C", 0.3333, 0.5, 0.358], ["C", 0.5, 0.8333, 0.358], ["C", 0.5, 0.3333, 0.358], ["C", 0.6667, 0.6667, 0.358], ["C", 0.8333, 0.0, 0.358], ["C", 0.6667, 0.1667, 0.358], ["C", 0.8333, 0.5, 0.358], ["C", 0.0, 0.8333, 0.358], ["C", 0.0, 0.3333, 0.358], ["H", 0.1667, 0.6667, 0.3351], ["H", 0.3333, 0.0, 0.3351], ["H", 0.1667, 0.1667, 0.3351], ["H", 0.3333, 0.5, 0.3351], ["H", 0.5, 0.8333, 0.3351], ["H", 0.5, 0.3333, 0.3351], ["H", 0.6667, 0.6667, 0.3351], ["H", 0.8333, 0.0, 0.3351], ["H", 0.6667, 0.1667, 0.3351], ["H", 0.8333, 0.5, 0.3351], ["H", 0.0, 0.8333, 0.3351], ["H", 0.0, 0.3333, 0.3351], ["Si", 0.9978, 0.5024, 0.9999], ["Si", 0.168, 0.8371, 0.0002], ["Si", 0.0005, 0.0051, 0.0005], ["Si", 0.1655, 0.3385, 0.0003], ["Si", 0.3381, 0.6777, 0.9974], ["Si", 0.3322, 0.1701, 0.999], ["Si", 0.4987, 0.503, 0.9991], ["Si", 0.6683, 0.837, 0.0008], ["Si", 0.4999, 0.0071, 0.9995], ["Si", 0.6635, 0.3375, 0.9989], ["Si", 0.8321, 0.6693, 0.0006], ["Si", 0.8298, 0.1684, 1.0], ["C", 0.1671, 0.6692, 0.0126], ["C", 0.3323, 0.0035, 0.0131], ["C", 0.1664, 0.1712, 0.0132], ["C", 0.3331, 0.5062, 0.0123], ["C", 0.5022, 0.8397, 0.0131], ["C", 0.4983, 0.3363, 0.0132], ["C", 0.6661, 0.6688, 0.0134], ["C", 0.8338, 0.0033, 0.0137], ["C", 0.6661, 0.1724, 0.013], ["C", 0.8318, 0.5026, 0.013], ["C", 0.9998, 0.8367, 0.013], ["C", 0.9978, 0.3359, 0.0132], ["Si", 0.1672, 0.667, 0.0535], ["Si", 0.3333, 0.0007, 0.0538], ["Si", 0.1669, 0.1677, 0.0539], ["Si", 0.3334, 0.5013, 0.0534], ["Si", 0.5, 0.8341, 0.0537], ["Si", 0.4997, 0.3337, 0.0536], ["Si", 0.6663, 0.6667, 0.054], ["Si", 0.8333, 0.0006, 0.0542], ["Si", 0.6664, 0.1678, 0.0537], ["Si", 0.8328, 0.5001, 0.0539], ["Si", 1.0, 0.8338, 0.054], ["Si", 0.9996, 0.3339, 0.0539], ["C", 0.1667, 0.5, 0.0673], ["C", 0.3333, 0.8333, 0.0673], ["C", 0.1667, 1.0, 0.0673], ["C", 0.3333, 0.3333, 0.0673], ["C", 0.5, 0.6667, 0.0673], ["C", 0.5, 0.1667, 0.0673], ["C", 0.6667, 0.5, 0.0673], ["C", 0.8333, 0.8333, 0.0673], ["C", 0.6667, 1.0, 0.0673], ["C", 0.8333, 0.3333, 0.0673], ["C", 0.0, 0.6667, 0.0673], ["C", 0.0, 0.1667, 0.0673], ["Si", 0.1667, 0.5, 0.1079], ["Si", 0.3333, 0.8333, 0.1079], ["Si", 0.1667, 1.0, 0.1079], ["Si", 0.3333, 0.3333, 0.1079], ["Si", 0.5, 0.6667, 0.1079], ["Si", 0.5, 0.1667, 0.1079], ["Si", 0.6667, 0.5, 0.1079], ["Si", 0.8333, 0.8333, 0.1079], ["Si", 0.6667, 1.0, 0.1079], ["Si", 0.8333, 0.3333, 0.1079], ["Si", 0.0, 0.6667, 0.1079], ["Si", 0.0, 0.1667, 0.1079], ["C", 0.1667, 0.6667, 0.1215], ["C", 0.3333, 0.0, 0.1215], ["C", 0.1667, 0.1667, 0.1215], ["C", 0.3333, 0.5, 0.1215], ["C", 0.5, 0.8333, 0.1215], ["C", 0.5, 0.3333, 0.1215], ["C", 0.6667, 0.6667, 0.1215], ["C", 0.8333, 0.0, 0.1215], ["C", 0.6667, 0.1667, 0.1215], ["C", 0.8333, 0.5, 0.1215], ["C", 0.0, 0.8333, 0.1215], ["C", 0.0, 0.3333, 0.1215], ["Si", 0.1667, 0.6667, 0.1619], ["Si", 0.3333, 0.0, 0.1619], ["Si", 0.1667, 0.1667, 0.1619], ["Si", 0.3333, 0.5, 0.1619], ["Si", 0.5, 0.8333, 0.1619], ["Si", 0.5, 0.3333, 0.1619], ["Si", 0.6667, 0.6667, 0.1619], ["Si", 0.8333, 0.0, 0.1619], ["Si", 0.6667, 0.1667, 0.1619], ["Si", 0.8333, 0.5, 0.1619], ["Si", 0.0, 0.8333, 0.1619], ["Si", 0.0, 0.3333, 0.1619], ["C", 1.0, 0.5, 0.1753], ["C", 0.1667, 0.8333, 0.1753], ["C", 0.0, 0.0, 0.1753], ["C", 0.1667, 0.3333, 0.1753], ["C", 0.3333, 0.6667, 0.1753], ["C", 0.3333, 0.1667, 0.1753], ["C", 0.5, 0.5, 0.1753], ["C", 0.6667, 0.8333, 0.1753], ["C", 0.5, 1.0, 0.1753], ["C", 0.6667, 0.3333, 0.1753], ["C", 0.8333, 0.6667, 0.1753], ["C", 0.8333, 0.1667, 0.1753], ["Si", 1.0, 0.5, 0.2159], ["Si", 0.1667, 0.8333, 0.2159], ["Si", 0.0, 0.0, 0.2159], ["Si", 0.1667, 0.3333, 0.2159], ["Si", 0.3333, 0.6667, 0.2159], ["Si", 0.3333, 0.1667, 0.2159], ["Si", 0.5, 0.5, 0.2159], ["Si", 0.6667, 0.8333, 0.2159], ["Si", 0.5, 1.0, 0.2159], ["Si", 0.6667, 0.3333, 0.2159], ["Si", 0.8333, 0.6667, 0.2159], ["Si", 0.8333, 0.1667, 0.2159], ["C", 0.1667, 0.6667, 0.2294], ["C", 0.3333, 0.0, 0.2294], ["C", 0.1667, 0.1667, 0.2294], ["C", 0.3333, 0.5, 0.2294], ["C", 0.5, 0.8333, 0.2294], ["C", 0.5, 0.3333, 0.2294], ["C", 0.6667, 0.6667, 0.2294], ["C", 0.8333, 0.0, 0.2294], ["C", 0.6667, 0.1667, 0.2294], ["C", 0.8333, 0.5, 0.2294], ["C", 0.0, 0.8333, 0.2294], ["C", 0.0, 0.3333, 0.2294], ["H", 0.1667, 0.6667, 0.2523], ["H", 0.3333, 0.0, 0.2523], ["H", 0.1667, 0.1667, 0.2523], ["H", 0.3333, 0.5, 0.2523], ["H", 0.5, 0.8333, 0.2523], ["H", 0.5, 0.3333, 0.2523], ["H", 0.6667, 0.6667, 0.2523], ["H", 0.8333, 0.0, 0.2523], ["H", 0.6667, 0.1667, 0.2523], ["H", 0.8333, 0.5, 0.2523], ["H", 0.0, 0.8333, 0.2523], ["H", 0.0, 0.3333, 0.2523], ["Zr", 0.2128, 0.2644, 0.7605], ["Sc", 0.0004, 0.8373, 0.9413], ["O", 0.6742, 0.6836, 0.6723], ["N", 0.4238, 0.3395, 0.7464], ["N", 0.5085, 0.5171, 0.624], ["O", 0.4232, 0.8676, 0.8542], ["Zr", 0.1702, 0.5447, 0.7724], ["O", 0.6748, 0.8368, 0.9651], ["O", 0.7895, 0.7725, 0.856], ["O", 0.7472, 0.9981, 0.8505], ["O", 0.8714, 0.9853, 0.6808], ["O", 0.8128, 0.3368, 0.91], ["Sc", 0.3727, 0.7089, 0.8832], ["Sc", 0.1519, 0.6611, 0.9414], ["Zr", 0.814, 0.2114, 0.8819], ["N", 0.0026, 0.6823, 0.9147], ["N", 0.5422, 0.7132, 0.9049], ["O", 0.3321, 0.5429, 0.8596], ["Sc", 0.5021, 0.5061, 0.8833], ["Sc", 0.2277, 0.5931, 0.7082], ["O", 0.9901, 0.5048, 0.9642], ["Sc", 0.4055, 0.4427, 0.7089], ["N", 0.6685, 0.3284, 0.6263], ["Sc", 0.8192, 0.4132, 0.7689], ["O", 0.3203, 0.704, 0.7427], ["O", 0.2089, 0.5577, 0.909], ["Sc", 0.9396, 0.2991, 0.715], ["Sc", 0.6222, 0.3283, 0.713], ["Sc", 0.3582, 0.1714, 0.6626], ["N", 0.7353, 0.2251, 0.6946], ["Zr", 0.1638, 0.4924, 0.6459], ["O", 0.0121, 0.0834, 0.7414], ["Sc", 0.6592, 0.8098, 0.7052], ["O", 0.3392, 0.5417, 0.6775], ["O", 0.661, 0.3498, 0.9636], ["O", 0.0279, 0.5208, 0.7277], ["N", 0.8284, 0.5201, 0.8534], ["O", 0.0279, 0.8297, 0.732], ["O", 0.8296, 0.1596, 0.965], ["Sc", 0.3877, 0.5286, 0.8179], ["N", 0.5775, 0.6627, 0.7935], ["N", 0.184, 0.8423, 0.6254], ["O", 0.6497, 0.9552, 0.7955], ["N", 0.3379, 0.371, 0.9085], ["Sc", 0.0347, 0.979, 0.7028], ["O", 0.3329, 0.1706, 0.6217], ["N", 0.6302, 0.3581, 0.7905], ["O", 0.9773, 0.8041, 0.6766], ["N", 0.4994, 0.5065, 0.9622], ["O", 0.8367, 0.5089, 0.6738], ["Sc", 0.999, 0.5208, 0.8372], ["Sc", 0.8171, 0.0543, 0.7655], ["O", 0.1691, 0.6722, 0.6736], ["Sc", 0.5914, 0.0271, 0.8318], ["O", 0.3328, 0.1741, 0.9643], ["N", 0.7586, 0.5118, 0.7376], ["Sc", 0.2835, 0.8347, 0.823], ["Sc", 0.9878, 0.1682, 0.9436], ["Zr", 0.9237, 0.7049, 0.8747], ["O", 0.6546, 0.5051, 0.9131], ["O", 0.6867, 0.0221, 0.9073], ["Sc", 0.7376, 0.8833, 0.8867], ["Sc", 0.8442, 0.84, 0.6489], ["O", 0.844, 0.1721, 0.6245], ["Sc", 0.6483, 0.4849, 0.6508], ["Sc", 0.3334, 0.8478, 0.653], ["N", 0.6585, 0.9389, 0.7368], ["Sc", 0.6013, 0.5219, 0.7636], ["Sc", 0.7377, 0.8408, 0.8196], ["O", 0.8374, 0.6734, 0.6228], ["Sc", 0.3265, 0.506, 0.9415], ["Sc", 0.8231, 0.4841, 0.9348], ["O", 0.8575, 0.8354, 0.9126], ["O", 0.6641, 0.2112, 0.852], ["Zr", 0.504, 0.6719, 0.6474], ["N", 0.3212, 0.6948, 0.7997], ["O", 0.1602, 0.8324, 0.9647], ["O", 0.6767, 0.8367, 0.6224], ["O", 0.4316, 0.0265, 0.8063], ["N", 0.0218, 0.3374, 0.6736], ["N", 0.9989, 0.4983, 0.6246], ["Sc", 0.6375, 0.3754, 0.835], ["O", 0.1563, 0.338, 0.9644], ["O", 0.5419, 0.6361, 0.7315], ["Sc", 0.0101, 0.6799, 0.6469], ["O", 0.5213, 0.8416, 0.6804], ["O", 0.5182, 0.1343, 0.7372], ["O", 0.1585, 0.3261, 0.6221], ["O", 0.1021, 0.7388, 0.8485], ["O", 0.0019, 0.3593, 0.8583], ["O", 0.8876, 0.9355, 0.791], ["Sc", 0.6666, 0.674, 0.9381], ["Sc", 0.4747, 0.3286, 0.9396], ["N", 0.3468, 0.6952, 0.9604], ["N", 0.5026, 0.3606, 0.6829], ["Zr", 0.5092, 0.7785, 0.7683], ["O", 0.9906, 0.0047, 0.6226], ["O", 0.9958, 0.5355, 0.7932], ["N", 0.3444, 0.685, 0.6242], ["O", 0.0032, 0.009, 0.9646], ["O", 0.1708, 0.146, 0.6788], ["O", 0.5047, 0.0156, 0.9648], ["O", 0.9893, 0.192, 0.9014], ["Sc", 0.0397, 0.9337, 0.768], ["O", 0.8754, 0.2614, 0.758], ["Sc", 0.1655, 0.3745, 0.8854], ["Sc", 0.5632, 0.0279, 0.7064], ["Sc", 0.9305, 0.6345, 0.7117], ["N", 0.214, 0.399, 0.7912], ["O", 0.4057, 0.024, 0.6778], ["Zr", 0.8167, 0.3164, 0.6534], ["Zr", 0.4464, 0.1701, 0.7741], ["Sc", 0.0217, 0.1646, 0.6527], ["N", 0.2282, 0.0944, 0.779], ["Sc", 0.5644, 0.9069, 0.9418], ["O", 0.491, 0.4328, 0.8427], ["O", 0.1969, 0.404, 0.7286], ["O", 0.8332, 0.6734, 0.9642]]}, "structure_after_r2scan": {"lattice_angstrom": [[9.228, 5.328, 0.0], [-9.228, 5.328, 0.0], [0.0, 0.0, 46.654]], "sites_fractional": [["Si", 0.9978, 0.4961, 0.5879], ["Si", 0.1697, 0.8318, 0.5898], ["Si", 0.0005, 0.9976, 0.5876], ["Si", 0.1659, 0.3284, 0.5865], ["Si", 0.3308, 0.665, 0.588], ["Si", 0.3347, 0.1682, 0.5877], ["Si", 0.5, 0.4975, 0.5882], ["Si", 0.6705, 0.832, 0.5873], ["Si", 0.5009, 1.0, 0.5799], ["Si", 0.6642, 0.3304, 0.5898], ["Si", 0.8333, 0.6641, 0.5868], ["Si", 0.8362, 0.1636, 0.5889], ["C", 0.1656, 0.6649, 0.5742], ["C", 0.3334, 0.9995, 0.574], ["C", 0.1662, 0.1633, 0.5738], ["C", 0.3323, 0.4983, 0.5743], ["C", 0.5013, 0.8316, 0.5744], ["C", 0.5008, 0.3319, 0.5741], ["C", 0.6674, 0.6656, 0.5737], ["C", 0.8341, 0.9988, 0.5742], ["C", 0.6699, 0.1661, 0.5747], ["C", 0.8314, 0.4966, 0.5744], ["C", 0.0021, 0.8321, 0.5747], ["C", 0.999, 0.33, 0.574], ["Si", 0.1656, 0.6657, 0.534], ["Si", 0.3325, 0.9998, 0.5329], ["Si", 0.1665, 0.1663, 0.5335], ["Si", 0.3325, 0.4993, 0.5338], ["Si", 0.5001, 0.8324, 0.5328], ["Si", 0.5005, 0.3337, 0.5339], ["Si", 0.6672, 0.6663, 0.5336], ["Si", 0.8339, 0.9999, 0.5337], ["Si", 0.668, 0.1676, 0.5331], ["Si", 0.8326, 0.4995, 0.5339], ["Si", 0.0004, 0.8327, 0.534], ["Si", 0.9998, 0.3327, 0.5337], ["C", 0.1667, 0.5, 0.52], ["C", 0.3333, 0.8333, 0.52], ["C", 0.1667, 1.0, 0.52], ["C", 0.3333, 0.3333, 0.52], ["C", 0.5, 0.6667, 0.52], ["C", 0.5, 0.1667, 0.52], ["C", 0.6667, 0.5, 0.52], ["C", 0.8333, 0.8333, 0.52], ["C", 0.6667, 1.0, 0.52], ["C", 0.8333, 0.3333, 0.52], ["C", 0.0, 0.6667, 0.52], ["C", 0.0, 0.1667, 0.52], ["Si", 0.1667, 0.5, 0.4795], ["Si", 0.3333, 0.8333, 0.4795], ["Si", 0.1667, 1.0, 0.4795], ["Si", 0.3333, 0.3333, 0.4795], ["Si", 0.5, 0.6667, 0.4795], ["Si", 0.5, 0.1667, 0.4795], ["Si", 0.6667, 0.5, 0.4795], ["Si", 0.8333, 0.8333, 0.4795], ["Si", 0.6667, 1.0, 0.4795], ["Si", 0.8333, 0.3333, 0.4795], ["Si", 0.0, 0.6667, 0.4795], ["Si", 0.0, 0.1667, 0.4795], ["C", 0.1667, 0.6667, 0.4659], ["C", 0.3333, 0.0, 0.4659], ["C", 0.1667, 0.1667, 0.4659], ["C", 0.3333, 0.5, 0.4659], ["C", 0.5, 0.8333, 0.4659], ["C", 0.5, 0.3333, 0.4659], ["C", 0.6667, 0.6667, 0.4659], ["C", 0.8333, 0.0, 0.4659], ["C", 0.6667, 0.1667, 0.4659], ["C", 0.8333, 0.5, 0.4659], ["C", 0.0, 0.8333, 0.4659], ["C", 0.0, 0.3333, 0.4659], ["Si", 0.1667, 0.6667, 0.4255], ["Si", 0.3333, 0.0, 0.4255], ["Si", 0.1667, 0.1667, 0.4255], ["Si", 0.3333, 0.5, 0.4255], ["Si", 0.5, 0.8333, 0.4255], ["Si", 0.5, 0.3333, 0.4255], ["Si", 0.6667, 0.6667, 0.4255], ["Si", 0.8333, 0.0, 0.4255], ["Si", 0.6667, 0.1667, 0.4255], ["Si", 0.8333, 0.5, 0.4255], ["Si", 0.0, 0.8333, 0.4255], ["Si", 0.0, 0.3333, 0.4255], ["C", 1.0, 0.5, 0.4121], ["C", 0.1667, 0.8333, 0.4121], ["C", 0.0, 0.0, 0.4121], ["C", 0.1667, 0.3333, 0.4121], ["C", 0.3333, 0.6667, 0.4121], ["C", 0.3333, 0.1667, 0.4121], ["C", 0.5, 0.5, 0.4121], ["C", 0.6667, 0.8333, 0.4121], ["C", 0.5, 1.0, 0.4121], ["C", 0.6667, 0.3333, 0.4121], ["C", 0.8333, 0.6667, 0.4121], ["C", 0.8333, 0.1667, 0.4121], ["Si", 1.0, 0.5, 0.3715], ["Si", 0.1667, 0.8333, 0.3715], ["Si", 0.0, 0.0, 0.3715], ["Si", 0.1667, 0.3333, 0.3715], ["Si", 0.3333, 0.6667, 0.3715], ["Si", 0.3333, 0.1667, 0.3715], ["Si", 0.5, 0.5, 0.3715], ["Si", 0.6667, 0.8333, 0.3715], ["Si", 0.5, 1.0, 0.3715], ["Si", 0.6667, 0.3333, 0.3715], ["Si", 0.8333, 0.6667, 0.3715], ["Si", 0.8333, 0.1667, 0.3715], ["C", 0.1667, 0.6667, 0.358], ["C", 0.3333, 0.0, 0.358], ["C", 0.1667, 0.1667, 0.358], ["C", 0.3333, 0.5, 0.358], ["C", 0.5, 0.8333, 0.358], ["C", 0.5, 0.3333, 0.358], ["C", 0.6667, 0.6667, 0.358], ["C", 0.8333, 0.0, 0.358], ["C", 0.6667, 0.1667, 0.358], ["C", 0.8333, 0.5, 0.358], ["C", 0.0, 0.8333, 0.358], ["C", 0.0, 0.3333, 0.358], ["H", 0.1667, 0.6667, 0.3351], ["H", 0.3333, 0.0, 0.3351], ["H", 0.1667, 0.1667, 0.3351], ["H", 0.3333, 0.5, 0.3351], ["H", 0.5, 0.8333, 0.3351], ["H", 0.5, 0.3333, 0.3351], ["H", 0.6667, 0.6667, 0.3351], ["H", 0.8333, 0.0, 0.3351], ["H", 0.6667, 0.1667, 0.3351], ["H", 0.8333, 0.5, 0.3351], ["H", 0.0, 0.8333, 0.3351], ["H", 0.0, 0.3333, 0.3351], ["Si", 0.9971, 0.4994, 0.0002], ["Si", 0.1674, 0.834, 0.0], ["Si", 0.0004, 0.0018, 0.0008], ["Si", 0.1648, 0.3353, 0.0004], ["Si", 0.3369, 0.6742, 0.9976], ["Si", 0.3317, 0.1667, 0.9994], ["Si", 0.4982, 0.4995, 0.9993], ["Si", 0.6678, 0.8345, 0.001], ["Si", 0.5, 0.0038, 0.9995], ["Si", 0.6634, 0.3342, 0.9993], ["Si", 0.8324, 0.6668, 0.0007], ["Si", 0.8304, 0.1661, 0.0003], ["C", 0.1665, 0.6669, 0.0128], ["C", 0.3321, 0.0005, 0.0131], ["C", 0.1661, 0.1687, 0.0134], ["C", 0.3326, 0.5032, 0.0124], ["C", 0.5016, 0.8368, 0.0132], ["C", 0.4982, 0.3334, 0.0134], ["C", 0.666, 0.6666, 0.0134], ["C", 0.8335, 0.0007, 0.0139], ["C", 0.666, 0.1695, 0.0132], ["C", 0.8316, 0.5002, 0.0132], ["C", 0.9999, 0.8342, 0.0132], ["C", 0.998, 0.3339, 0.0135], ["Si", 0.1671, 0.6665, 0.0535], ["Si", 0.3332, 1.0, 0.0537], ["Si", 0.1668, 0.1672, 0.0539], ["Si", 0.3331, 0.5008, 0.0534], ["Si", 0.4999, 0.8336, 0.0537], ["Si", 0.4996, 0.3332, 0.0537], ["Si", 0.6663, 0.6662, 0.054], ["Si", 0.8332, 0.0, 0.0541], ["Si", 0.6664, 0.1672, 0.0537], ["Si", 0.8327, 0.4997, 0.0539], ["Si", 1.0, 0.8334, 0.054], ["Si", 0.9996, 0.3335, 0.0539], ["C", 0.1667, 0.5, 0.0673], ["C", 0.3333, 0.8333, 0.0673], ["C", 0.1667, 1.0, 0.0673], ["C", 0.3333, 0.3333, 0.0673], ["C", 0.5, 0.6667, 0.0673], ["C", 0.5, 0.1667, 0.0673], ["C", 0.6667, 0.5, 0.0673], ["C", 0.8333, 0.8333, 0.0673], ["C", 0.6667, 1.0, 0.0673], ["C", 0.8333, 0.3333, 0.0673], ["C", 0.0, 0.6667, 0.0673], ["C", 0.0, 0.1667, 0.0673], ["Si", 0.1667, 0.5, 0.1079], ["Si", 0.3333, 0.8333, 0.1079], ["Si", 0.1667, 1.0, 0.1079], ["Si", 0.3333, 0.3333, 0.1079], ["Si", 0.5, 0.6667, 0.1079], ["Si", 0.5, 0.1667, 0.1079], ["Si", 0.6667, 0.5, 0.1079], ["Si", 0.8333, 0.8333, 0.1079], ["Si", 0.6667, 1.0, 0.1079], ["Si", 0.8333, 0.3333, 0.1079], ["Si", 0.0, 0.6667, 0.1079], ["Si", 0.0, 0.1667, 0.1079], ["C", 0.1667, 0.6667, 0.1215], ["C", 0.3333, 0.0, 0.1215], ["C", 0.1667, 0.1667, 0.1215], ["C", 0.3333, 0.5, 0.1215], ["C", 0.5, 0.8333, 0.1215], ["C", 0.5, 0.3333, 0.1215], ["C", 0.6667, 0.6667, 0.1215], ["C", 0.8333, 0.0, 0.1215], ["C", 0.6667, 0.1667, 0.1215], ["C", 0.8333, 0.5, 0.1215], ["C", 0.0, 0.8333, 0.1215], ["C", 0.0, 0.3333, 0.1215], ["Si", 0.1667, 0.6667, 0.1619], ["Si", 0.3333, 0.0, 0.1619], ["Si", 0.1667, 0.1667, 0.1619], ["Si", 0.3333, 0.5, 0.1619], ["Si", 0.5, 0.8333, 0.1619], ["Si", 0.5, 0.3333, 0.1619], ["Si", 0.6667, 0.6667, 0.1619], ["Si", 0.8333, 0.0, 0.1619], ["Si", 0.6667, 0.1667, 0.1619], ["Si", 0.8333, 0.5, 0.1619], ["Si", 0.0, 0.8333, 0.1619], ["Si", 0.0, 0.3333, 0.1619], ["C", 1.0, 0.5, 0.1753], ["C", 0.1667, 0.8333, 0.1753], ["C", 0.0, 0.0, 0.1753], ["C", 0.1667, 0.3333, 0.1753], ["C", 0.3333, 0.6667, 0.1753], ["C", 0.3333, 0.1667, 0.1753], ["C", 0.5, 0.5, 0.1753], ["C", 0.6667, 0.8333, 0.1753], ["C", 0.5, 1.0, 0.1753], ["C", 0.6667, 0.3333, 0.1753], ["C", 0.8333, 0.6667, 0.1753], ["C", 0.8333, 0.1667, 0.1753], ["Si", 1.0, 0.5, 0.2159], ["Si", 0.1667, 0.8333, 0.2159], ["Si", 0.0, 0.0, 0.2159], ["Si", 0.1667, 0.3333, 0.2159], ["Si", 0.3333, 0.6667, 0.2159], ["Si", 0.3333, 0.1667, 0.2159], ["Si", 0.5, 0.5, 0.2159], ["Si", 0.6667, 0.8333, 0.2159], ["Si", 0.5, 1.0, 0.2159], ["Si", 0.6667, 0.3333, 0.2159], ["Si", 0.8333, 0.6667, 0.2159], ["Si", 0.8333, 0.1667, 0.2159], ["C", 0.1667, 0.6667, 0.2294], ["C", 0.3333, 0.0, 0.2294], ["C", 0.1667, 0.1667, 0.2294], ["C", 0.3333, 0.5, 0.2294], ["C", 0.5, 0.8333, 0.2294], ["C", 0.5, 0.3333, 0.2294], ["C", 0.6667, 0.6667, 0.2294], ["C", 0.8333, 0.0, 0.2294], ["C", 0.6667, 0.1667, 0.2294], ["C", 0.8333, 0.5, 0.2294], ["C", 0.0, 0.8333, 0.2294], ["C", 0.0, 0.3333, 0.2294], ["H", 0.1667, 0.6667, 0.2523], ["H", 0.3333, 0.0, 0.2523], ["H", 0.1667, 0.1667, 0.2523], ["H", 0.3333, 0.5, 0.2523], ["H", 0.5, 0.8333, 0.2523], ["H", 0.5, 0.3333, 0.2523], ["H", 0.6667, 0.6667, 0.2523], ["H", 0.8333, 0.0, 0.2523], ["H", 0.6667, 0.1667, 0.2523], ["H", 0.8333, 0.5, 0.2523], ["H", 0.0, 0.8333, 0.2523], ["H", 0.0, 0.3333, 0.2523], ["Zr", 0.2112, 0.2396, 0.7599], ["Sc", 0.9996, 0.8322, 0.9409], ["O", 0.671, 0.6692, 0.6721], ["N", 0.4217, 0.3154, 0.7455], ["N", 0.5068, 0.5073, 0.6243], ["O", 0.42, 0.849, 0.854], ["Zr", 0.1659, 0.516, 0.7725], ["O", 0.6716, 0.8313, 0.9653], ["O", 0.7701, 0.7417, 0.8575], ["O", 0.7465, 0.9799, 0.8503], ["O", 0.8705, 0.9744, 0.6813], ["O", 0.8124, 0.3255, 0.9102], ["Sc", 0.366, 0.6918, 0.8833], ["Sc", 0.1492, 0.6523, 0.9412], ["Zr", 0.8123, 0.1991, 0.8821], ["N", 0.0, 0.673, 0.9144], ["N", 0.5341, 0.6992, 0.9066], ["O", 0.334, 0.5284, 0.8601], ["Sc", 0.5037, 0.4957, 0.8835], ["Sc", 0.2157, 0.5687, 0.7082], ["O", 0.9891, 0.5003, 0.9646], ["Sc", 0.4004, 0.4254, 0.7086], ["N", 0.6669, 0.3188, 0.6261], ["Sc", 0.817, 0.3895, 0.7679], ["O", 0.3141, 0.6767, 0.743], ["O", 0.2039, 0.5421, 0.9092], ["Sc", 0.9327, 0.2746, 0.7151], ["Sc", 0.6099, 0.3045, 0.7132], ["Sc", 0.3538, 0.1538, 0.6623], ["N", 0.7332, 0.2096, 0.6949], ["Zr", 0.1603, 0.4818, 0.6459], ["O", 0.0075, 0.0599, 0.7421], ["Sc", 0.6558, 0.7892, 0.7056], ["O", 0.3356, 0.5276, 0.678], ["O", 0.6604, 0.3444, 0.964], ["O", 0.018, 0.4956, 0.7286], ["N", 0.8252, 0.4991, 0.8533], ["O", 0.0161, 0.8055, 0.7319], ["O", 0.8334, 0.1583, 0.9655], ["Sc", 0.384, 0.5041, 0.8183], ["N", 0.5732, 0.6383, 0.7941], ["N", 0.1839, 0.835, 0.626], ["O", 0.6442, 0.9275, 0.796], ["N", 0.338, 0.3582, 0.9089], ["Sc", 0.0305, 0.9612, 0.7028], ["O", 0.3297, 0.1648, 0.6218], ["N", 0.6278, 0.3356, 0.7904], ["O", 0.9709, 0.7902, 0.6763], ["N", 0.4987, 0.4995, 0.9625], ["O", 0.833, 0.4957, 0.6733], ["Sc", 0.9977, 0.5026, 0.8368], ["Sc", 0.8128, 0.0294, 0.7662], ["O", 0.1634, 0.6593, 0.6743], ["Sc", 0.5893, 0.0073, 0.8319], ["O", 0.3322, 0.1689, 0.9647], ["N", 0.7513, 0.488, 0.7374], ["Sc", 0.2809, 0.8129, 0.8225], ["Sc", 0.988, 0.1621, 0.9441], ["Zr", 0.9169, 0.6843, 0.874], ["O", 0.6553, 0.4976, 0.9134], ["O", 0.6816, 0.0093, 0.9071], ["Sc", 0.7306, 0.8678, 0.8872], ["Sc", 0.8403, 0.83, 0.6488], ["O", 0.8407, 0.163, 0.6244], ["Sc", 0.6438, 0.4719, 0.6508], ["Sc", 0.3283, 0.8336, 0.6537], ["N", 0.6541, 0.9162, 0.7374], ["Sc", 0.5956, 0.4969, 0.7638], ["Sc", 0.7319, 0.8177, 0.82], ["O", 0.8365, 0.666, 0.6227], ["Sc", 0.3272, 0.5001, 0.9412], ["Sc", 0.8204, 0.4725, 0.935], ["O", 0.8528, 0.8297, 0.9138], ["O", 0.6582, 0.1906, 0.8523], ["Zr", 0.5009, 0.6616, 0.6474], ["N", 0.3144, 0.6665, 0.8002], ["O", 0.1574, 0.8246, 0.9646], ["O", 0.6725, 0.8284, 0.6228], ["O", 0.4289, 0.0031, 0.806], ["N", 0.0215, 0.3275, 0.674], ["N", 0.9955, 0.4882, 0.6248], ["Sc", 0.6336, 0.3543, 0.8351], ["O", 0.1563, 0.3342, 0.9645], ["O", 0.5393, 0.6154, 0.7321], ["Sc", 0.0061, 0.6694, 0.6467], ["O", 0.5206, 0.826, 0.6807], ["O", 0.516, 0.1107, 0.7375], ["O", 0.1567, 0.3182, 0.6222], ["O", 0.0975, 0.7203, 0.8478], ["O", 0.0011, 0.3433, 0.8582], ["O", 0.8854, 0.9107, 0.7921], ["Sc", 0.6669, 0.6665, 0.9391], ["Sc", 0.4738, 0.3206, 0.94], ["N", 0.3439, 0.6874, 0.9605], ["N", 0.4977, 0.3437, 0.6827], ["Zr", 0.5045, 0.7518, 0.7681], ["O", 0.9886, 0.9956, 0.6229], ["O", 0.9904, 0.5064, 0.7932], ["N", 0.342, 0.6758, 0.6248], ["O", 0.0029, 0.0031, 0.965], ["O", 0.1687, 0.1311, 0.6794], ["O", 0.505, 0.0074, 0.9648], ["O", 0.9882, 0.1816, 0.9019], ["Sc", 0.0339, 0.9105, 0.7678], ["O", 0.8697, 0.2351, 0.7583], ["Sc", 0.1648, 0.3593, 0.8854], ["Sc", 0.5623, 0.0092, 0.706], ["Sc", 0.923, 0.6113, 0.7114], ["N", 0.2168, 0.3738, 0.791], ["O", 0.4058, 0.0108, 0.6783], ["Zr", 0.8135, 0.3045, 0.6532], ["Zr", 0.4439, 0.1463, 0.7741], ["Sc", 0.0237, 0.1543, 0.6531], ["N", 0.2254, 0.0698, 0.7786], ["Sc", 0.556, 0.8925, 0.9415], ["O", 0.4864, 0.4093, 0.8437], ["O", 0.1909, 0.3809, 0.729], ["O", 0.8342, 0.6698, 0.9645]]}, "definitions": "The barrier for holes is the channel's valence edge less the insulator's, and that for electrons is the insulator's conduction edge less the channel's. By our own rule, the glass's valence edge passes over one filled level for every 20 anions, which in oxides usually puts it 0.2 to 0.7 eV under the highest, and with nitrogen can put it further. Its conduction edge passes over up to as many empty levels that are spread over fewer than ten atoms.", "run_times": ["r²SCAN and HSE06 on the channel's crystal (8 atoms): 8 s on 16 vCPUs (Intel Xeon).", "melt, quench and vibrations of the glass with PET-MAD, 6 runs (108 atoms): 1,032 to 2,112 s each on 4 vCPUs (AMD EPYC, Intel Xeon).", "r²SCAN relaxation of the glass in the DFT code, 6 runs (108 atoms): 153 to 685 s each on 16 vCPUs (Intel Xeon).", "levels of the glass in the DFT code, once with HSE06 and twice with dielectric-dependent PBE0, 6 runs (108 atoms): 438 to 894 s each on 16 vCPUs (Intel Xeon).", "melt and quench of the insulator on the channel with PET-MAD, 10 runs (286 atoms): 1,206 to 2,056 s each on 16 vCPUs (AMD EPYC, Intel Xeon).", "r²SCAN relaxation of the stack in the DFT code, 10 runs (382 atoms): 222 to 568 s each on 16 vCPUs (Intel Xeon)."]}